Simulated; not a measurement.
{"formula": "SrHfPt2", "space_group": "P4/mmm", "property": "plasma frequency and Fermi velocity", "method": {"name": "r²SCAN", "program": "The DFT code and BoltzTraP2 26.3.1", "known_error": "In our tests on 28 metals, its plasma frequencies missed the measured ones by 13% in the median and were mostly too high, most of all in the magnets Fe and FeSn, at 1.7 and 2.6 times the measured."}, "notes": ["BoltzTraP2 interpolated the bands from 228 irreducible k-points. The sums over the Fermi surface are at 300 K, without spin–orbit coupling. The plasma frequency is Drude's, unscreened. All electrons are taken to have one mean free path λ, which isn't calculated. Correlations that make electrons heavier are left out."], "values": {"plasma_frequency_eV": 4.88, "rms_fermi_velocity_1e5_m_per_s": 6.35, "resistivity_times_mean_free_path_1e-16_ohm_m2": 14.1, "lowest_plasma_frequency_eV": 3.95, "highest_plasma_frequency_eV": 5.29, "resistivity_times_mean_free_path_along_best_axis_1e-16_ohm_m2": 13.2, "resistivity_times_mean_free_path_along_worst_axis_1e-16_ohm_m2": 16.5}, "structure": {"cell": {"a": 3.387, "c": 7.47}, "sites": [["Sr", "1a", 0, 0, 0], ["Hf", "1b", 0, 0, 0.5], ["Pt", "2h", 0.5, 0.5, 0.3066]], "relaxed_in": "r²SCAN", "starting_structure": "a calculated one from the Alexandria database"}, "ground_state": {"method": "r²SCAN", "program": "dft", "energy_above_hull_meV_per_atom": 59, "magnetic_order": "none"}, "notes_on_the_results": {"notes": ["The plasma frequency is 5.29 eV in the ab plane and 3.95 along c, with a root mean square of 4.88. On their own k-mesh, these sums have 0.48 states per eV and atom at the Fermi level.", "The resistivity times λ is 13.2 × 10⁻¹⁶ Ω m² in the ab plane and 16.5 along c, with a harmonic mean of 14.1."]}, "run_times": {"this_property": ["r²SCAN single point with band energies, 3 runs (4 atoms, 512 k-points): from 10 s (bands at 228 k-points) to 17 s (bands at 320 k-points) on 4 vCPUs (AMD EPYC), summing to 40 s.", "BoltzTraP2, band interpolation and Boltzmann transport, 2 runs (4 atoms, 4 bands): 13 s (93 irreducible k-points) and 13 s (228 irreducible k-points) on 4 vCPUs (AMD EPYC).", "Together these used 4.4 vCPU-minutes."]}}